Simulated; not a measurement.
{"formula": "Ru2ZrSi", "space_group": "Fm-3m", "property": "Seebeck coefficient against doping and temperature", "of": {"carriers": "electrons"}, "method": {"name": "Boltzmann equation at a constant relaxation time, on r²SCAN's bands with spin–orbit coupling", "program": "The DFT code and BoltzTraP2 26.3.1", "known_error": "In our tests on 18 doped crystals with gaps under 1 eV in r²SCAN, it missed 76 measured coefficients by 24 μV/K in the median, and nine in ten by under 100."}, "notes": ["BoltzTraP2 interpolated the bands from 175 k-points that symmetry leaves distinct, and misses further points near the edges by about 2 meV.", "In an intermetallic compound of a transition metal, HSE06 can make the gap far too wide.", "The undoped values hang on the gap, and the coefficient above all on the assumption that electrons and holes have the same relaxation time. At 300 K they hold only for a perfect crystal, since a real one's defects can outnumber so few carriers.", "Each mass is that of one parabolic band with as many electrons and the same conductivity or Seebeck coefficient. Those are of the electrons alone, and count the undoped crystal's own among them.", "While one sign of carrier conducts, the coefficient depends on how the relaxation time changes with energy, and not on its length. The second set of values has scattering in proportion to the density of states, which in doped crystals missed measurements by more, nearly always falling short, and sometimes had the wrong sign.", "Doping only moves the Fermi level in the static crystal's bands, which is crude at 10²¹ per cm³. Phonon drag and polarons are left out, and whether the crystal can be so doped or so heated isn't calculated.", "The remaining notes are on the crystal's structure and ground state.", "In an intermetallic compound, boride, carbide or silicide of a transition metal, the gap in r²SCAN can be too wide as well as too narrow."], "caution": "Some of these results are doubtful; see the notes after them.", "values": {"net_doping_per_cm3": [1e+18, 1e+19, 1e+20, 1e+21], "seebeck_coefficient_microvolt_per_K": {"300 K": [-657, -462, -269, -103], "600 K": [102, -358, -349, -163], "900 K": [116, 48, -316, -202]}, "seebeck_coefficient_with_scattering_by_density_of_states_microvolt_per_K": {"300 K": [-473, -399, -213, -75], "600 K": [305, 320, -224, -122], "900 K": [205, 222, 195, -134]}, "conductivity_over_relaxation_time_1e18_per_ohm_m_s": {"300 K": [0.039, 0.39, 3.8, 34], "600 K": [0.36, 0.43, 3.3, 31], "900 K": [2.2, 2.0, 3.3, 27]}, "undoped_seebeck_coefficient_microvolt_per_K": {"300 K": 314, "600 K": 161, "900 K": 122}, "undoped_seebeck_coefficient_with_scattering_by_density_of_states_microvolt_per_K": {"300 K": 588, "600 K": 292, "900 K": 203}, "undoped_conductivity_over_relaxation_time_1e18_per_ohm_m_s": {"300 K": 0.0043, "600 K": 0.4, "900 K": 2.3}, "undoped_carriers_of_each_sign_per_cm3": {"300 K": 2.2e+16, "600 K": 2.4e+18, "900 K": 1.5e+19}, "fermi_level_above_the_conduction_band_bottom_eV": {"300 K": [-0.13, -0.07, -0.01, 0.08], "600 K": [-0.27, -0.2, -0.09, 0.06], "900 K": [-0.33, -0.3, -0.18, 0.02]}, "conductivity_mass_in_electron_masses": {"300 K": [0.73, 0.73, 0.74, 0.82], "600 K": [0.84, 0.84, 0.85, 0.91], "900 K": [0.97, 0.97, 0.98, 1.0]}, "seebeck_mass_in_electron_masses": {"300 K": [3.6, 3.6, 3.7, 3.7], "600 K": [3.6, 3.6, 3.5, 3.4], "900 K": [3.4, 3.4, 3.4, 3.3]}, "highest_power_factor_over_relaxation_time_1e10_W_per_m_K2_s": {"300 K": 40, "600 K": 82, "900 K": 110}, "doping_at_that_power_factor_per_cm3": {"300 K": 5e+20, "600 K": 1e+21, "900 K": 1e+21}, "seebeck_coefficient_at_that_power_factor_microvolt_per_K": {"300 K": -143, "600 K": -166, "900 K": -202}, "gap_of_these_bands_eV": 0.37}, "structure": {"cell": {"a": 6.176}, "sites": [["Ru", "8c", 0.25, 0.25, 0.25], ["Zr", "4a", 0, 0, 0], ["Si", "4b", 0.5, 0.5, 0.5]], "relaxed_in": "r²SCAN", "starting_structure": "a calculated one from the Materials Project"}, "ground_state": {"method": "r²SCAN", "program": "dft", "energy_above_hull_meV_per_atom": 0, "magnetic_order": "none"}, "notes_on_the_results": {"notes": ["The undoped crystal's own electrons and holes change the coefficient by 10 μV/K or more up to 10¹⁹ per cm³ at 600 K and up to 10²⁰ at 900 K, and the second set's often at heavier doping and lower temperature too. Those values, of which some even have their sign reversed, hang on the gap, and on giving electrons and holes the same relaxation time. HSE06 gives these bands a gap of 0.89 eV.", "The bands have a gap of 0.37 eV, against a gap of 0.40 eV without spin–orbit coupling.", "Within 0.3 eV of their bottom, the conduction bands have minima at X (3 valleys), at Γ (one valley, 0.09 eV higher) and at X (3 valleys, 0.28 eV higher). Valleys with a barrier of under 15 meV between them count as one.", "The highest power factor is sought among the dopings of 10¹⁷ to 10²¹ per cm³ that give the coefficient the carriers' own sign, and leave the Fermi level within 0.5 eV of the gap. At 900 K it is still rising at one of those limits."]}, "run_times": {"this_property": ["r²SCAN+SOC single point with band energies, 4 runs (4 atoms, 7×7×7 k-mesh): from 6 s (bands at 14 k-points) to 10 s (bands at 71 k-points) on 4 vCPUs (AMD EPYC), summing to 34 s.", "BoltzTraP2, band interpolation and Boltzmann transport (4 atoms, 7 bands, 175 irreducible k-points): 20 s on 4 vCPUs (Intel Xeon).", "BoltzTraP2, band interpolation and search for valleys (4 atoms, 7 bands, 175 irreducible k-points): 26 s on 4 vCPUs (Intel Xeon).", "Together these used 5.3 vCPU-minutes."]}}